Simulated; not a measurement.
{"formula": "Ba2AgSbO6", "space_group": "I4/m", "property": "Seebeck coefficient against doping and temperature", "of": {"carriers": "electrons"}, "method": {"name": "Boltzmann equation at a constant relaxation time, on HSE06's bands with spin–orbit coupling, as our own script fitted them to its levels and r²SCAN's", "program": "The DFT code and BoltzTraP2 26.3.1", "known_error": "In our tests on 16 doped crystals with gaps under 1 eV in r²SCAN, it missed 66 measured coefficients by 20 μV/K in the median, and nine in ten by under 70."}, "notes": ["BoltzTraP2 interpolated the bands from 255 k-points that symmetry leaves distinct, and misses further points near the edges by about 2 meV.", "Each mass is that of one parabolic band with as many electrons and the same conductivity or Seebeck coefficient.", "The values without an axis are for grains of all orientations side by side.", "While one sign of carrier conducts, the coefficient depends on how the relaxation time changes with energy, and not on its length. The second set of values has scattering in proportion to the density of states, which in doped crystals missed measurements by more, nearly always falling short, and sometimes had the wrong sign.", "Doping only moves the Fermi level in the static crystal's bands, which is crude at 10²¹ per cm³. Phonon drag and polarons are left out, and whether the crystal can be so doped or so heated isn't calculated.", "The remaining notes are on the crystal's structure and ground state.", "In our tests on oxides and fluorides of Cu or Ag that is beyond divalent, the gap in r²SCAN was typically 45 to 65% narrower than HSE06's, which may itself be too wide."], "caution": "Some of these results are doubtful; see the notes after them.", "values": {"net_doping_per_cm3": [1e+18, 1e+19, 1e+20, 1e+21], "seebeck_coefficient_microvolt_per_K": {"300 K": [-729, -531, -333, -147], "600 K": [-800, -602, -403, -207], "900 K": [-827, -629, -430, -231]}, "seebeck_coefficient_with_scattering_by_density_of_states_microvolt_per_K": {"300 K": [-697, -499, -301, -120], "600 K": [-807, -608, -412, -229], "900 K": [-864, -666, -469, -276]}, "seebeck_coefficient_by_axis_microvolt_per_K": {"a": {"300 K": [-770, -572, -373, -179], "600 K": [-828, -630, -431, -230], "900 K": [-846, -647, -448, -246]}, "c": {"300 K": [-676, -477, -278, -76], "600 K": [-714, -515, -316, -108], "900 K": [-731, -533, -334, -126]}}, "conductivity_over_relaxation_time_1e18_per_ohm_m_s": {"300 K": [0.011, 0.11, 1.1, 10], "600 K": [0.01, 0.1, 1.0, 10], "900 K": [0.0098, 0.098, 0.98, 9.7]}, "conductivity_over_relaxation_time_by_axis_1e18_per_ohm_m_s": {"a": {"300 K": [0.0089, 0.089, 0.91, 11], "600 K": [0.011, 0.11, 1.2, 12], "900 K": [0.012, 0.12, 1.2, 13]}, "c": {"300 K": [0.014, 0.14, 1.3, 9.7], "600 K": [0.0075, 0.075, 0.73, 5.6], "900 K": [0.0047, 0.047, 0.46, 3.7]}}, "undoped_seebeck_coefficient_microvolt_per_K": {"900 K": -350}, "undoped_seebeck_coefficient_with_scattering_by_density_of_states_microvolt_per_K": {"900 K": -684}, "undoped_seebeck_coefficient_by_axis_microvolt_per_K": {"a": {"900 K": -571}, "c": {"900 K": 286}}, "undoped_conductivity_over_relaxation_time_1e18_per_ohm_m_s": {"900 K": 0.00021}, "undoped_conductivity_over_relaxation_time_by_axis_1e18_per_ohm_m_s": {"a": {"900 K": 0.00023}, "c": {"900 K": 0.00016}}, "undoped_carriers_of_each_sign_per_cm3": {"900 K": 1.4e+16}, "fermi_level_above_the_conduction_band_bottom_eV": {"300 K": [-0.16, -0.1, -0.04, 0.04], "600 K": [-0.37, -0.25, -0.13, 0.01], "900 K": [-0.59, -0.41, -0.23, -0.04]}, "conductivity_mass_in_electron_masses": {"300 K": [2.7, 2.7, 2.7, 2.7], "600 K": [2.8, 2.8, 2.8, 2.8], "900 K": [2.9, 2.9, 2.9, 2.9]}, "seebeck_mass_in_electron_masses": {"300 K": [6.2, 6.2, 6.2, 5.9], "600 K": [5.4, 5.4, 5.3, 5.1], "900 K": [4.4, 4.4, 4.4, 4.2]}, "highest_power_factor_over_relaxation_time_1e10_W_per_m_K2_s": {"300 K": 23, "600 K": 43, "900 K": 52}, "doping_at_that_power_factor_per_cm3": {"300 K": 1e+21, "600 K": 1e+21, "900 K": 1e+21}, "seebeck_coefficient_at_that_power_factor_microvolt_per_K": {"300 K": -147, "600 K": -207, "900 K": -231}, "gap_of_these_bands_eV": 1.86}, "structure": {"cell": {"a": 5.629, "c": 9.213}, "sites": [["Ag", "2a", 0, 0, 0], ["Ba", "4d", 0, 0.5, 0.25], ["Sb", "2b", 0, 0, 0.5], ["O", "4e", 0, 0, 0.2896], ["O", "8h", 0.201, 0.2992, 0]], "relaxed_in": "r²SCAN", "starting_structure": "a calculated one from the Alexandria database"}, "ground_state": {"method": "r²SCAN", "program": "dft", "energy_above_hull_meV_per_atom": 28, "magnetic_order": "none"}, "notes_on_the_results": {"notes": ["The bands are r²SCAN's, corrected by a fit to HSE06's own levels at 68 k-points. Near the edges the fit misses a point that is left out of it by about 13 meV, on average.", "The bands have a gap of 1.86 eV, against a gap of 0.97 eV in r²SCAN with spin–orbit coupling.", "Within 0.3 eV of their bottom, the conduction bands have minima at the zone-boundary point k = (0.5, 0.5, 0.5) (2 valleys). Here k is in the reciprocal axes of the conventional cell. Near the valence band's top the fit misses one of HSE06's own levels by 46 meV. Valleys with a barrier of under 15 meV between them count as one.", "The undoped values hang on the gap, and the coefficient above all on the assumption that electrons and holes have the same relaxation time. At 900 K they hold only for a perfect crystal, since a real one's defects can outnumber so few carriers. At 900 K the coefficient can be tens of μV/K off, since the sums count no state over 18 kT from the Fermi level. At 300 and 600 K the gap is too wide for the sums to give them.", "The highest power factor is sought among the dopings of 10¹⁷ to 10²¹ per cm³ that give the coefficient the carriers' own sign, and leave the Fermi level within 0.5 eV of the gap. At 300, 600 and 900 K it is still rising at one of those limits."]}, "run_times": {"this_property": ["r²SCAN+SOC single point with band energies, 5 runs (10 atoms, 4×4×4 k-mesh): from 11 s (bands at 40 k-points) to 24 s (bands at 116 k-points) on 16 vCPUs (AMD EPYC), summing to 82 s.", "r²SCAN+SOC single point with band energies (10 atoms, 4×4×4 k-mesh, bands at 6 k-points): 16 s on 4 vCPUs (AMD EPYC).", "Gaussian-process model of a hybrid's correction to the bands, 4 runs: 2 to 4 s each on 4 vCPUs (Intel Xeon), summing to 11 s.", "HSE06+SOC single point with band energies, 3 runs (10 atoms, 3×3×3 k-mesh, light settings): from 30 s (bands at 24 k-points) to 50 s (bands at 19 k-points) on 16 vCPUs (AMD EPYC), summing to 2.0 min.", "BoltzTraP2, band interpolation and Boltzmann transport (10 atoms, 11 bands, 255 irreducible k-points): 8 s on 4 vCPUs (Intel Xeon).", "BoltzTraP2, band interpolation and search for valleys (10 atoms, 11 bands, 255 irreducible k-points): 3 s on 4 vCPUs (Intel Xeon).", "Together these used 57 vCPU-minutes."]}}